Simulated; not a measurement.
{"formula": "Bi2WO6", "space_group": "C2/m", "property": "large polarons", "method": {"name": "r²SCAN, by Fröhlich's model and Feynman's solution of it, from the band masses, the Born charges and the vibrations at Γ", "program": "dft", "known_error": "In our tests on six simple semiconductors and halides, the electrons' coupling lay within 20% of the value that follows from measurements in five (listed by Devreese, arXiv:cond-mat/0004497) and was half of it in CuCl (whose measured phonon we took from memory), and holes, edges of d or f bands and compounds of Pb, Bi or Po weren't tested."}, "notes": ["Spin–orbit coupling is left out. Where the edge is made of the p, d or f levels of Bi or W, it can change a mass severalfold, and the other values change with the mass.", "Masses are in electron masses, at the polar phonons' energy from each band edge, and α is the Fröhlich coupling. The model leaves out short-range forces, which can trap a carrier whatever its α.", "Here k is in the reciprocal vectors of the cell that is given.", "The remaining notes are on the crystal's structure and ground state.", "A real form can lie above another if it is made at high pressure or temperature. DFT can also misrank two forms, as r²SCAN puts rutile above anatase, and hcp Co above bcc.", "With spin–orbit coupling a gap in r²SCAN is usually too narrow, so it needn't be nearer the real one than the gap without."], "caution": "Some of these results are doubtful; see the notes after them.", "structure": {"cell": {"a": 16.207, "b": 3.809, "c": 8.246, "beta": 102.11}, "sites": [["Bi", "4i", 0.167, 0, 0.0697], ["Bi", "4i", 0.1799, 0, 0.6035], ["W", "4i", 0.4967, 0, 0.2961], ["O", "4i", 0.0062, 0, 0.6852], ["O", "4i", 0.2318, 0, 0.3647], ["O", "4i", 0.2526, 0, 0.8819], ["O", "4i", 0.3917, 0, 0.1614], ["O", "4i", 0.422, 0, 0.4898], ["O", "4i", 0.4288, 0, 0.8328]], "relaxed_in": "r²SCAN", "starting_structure": "a calculated one from the Materials Project"}, "values": {"electron_frohlich_coupling": null, "electron_polaron_binding_meV": null, "electron_polaron_mass_m_e": null, "hole_frohlich_coupling": null, "hole_polaron_binding_meV": null, "hole_polaron_mass_m_e": null, "mean_longitudinal_polar_phonon_meV": null}, "ground_state": {"method": "r²SCAN", "program": "dft", "energy_above_hull_meV_per_atom": 22, "magnetic_order": "none"}, "notes_on_the_results": {"notes": ["A vibration at Γ is imaginary, at 160i cm⁻¹, so the crystal would distort. That vibration's kinetic energy is 80% O and 19% W.", "ε∞ is 6.13. What follows is for the undistorted crystal, and leaves out any vibration that stays imaginary with the long wave's own field. By the others, 1/ε∞ − 1/ε₀, as a mean over directions, is 0.179, which is over 1/ε∞, as it can be only in an unstable crystal. The longitudinal polar modes that screen most lie between 15 and 100 meV. One mean stands for them only roughly. Of all this, only ε∞ counts as a value.", "Electrons, at the zone-boundary point k = (0, 0, 0.5): the conductivity mass is 2.4, and α uses ⟨√m⟩² = 2.6. Summed over the polar modes, α is 5.37, and with a mean phonon of 45 meV the length √(ħ/2mω) is 5.7 Å. The polaron is bound by 263 meV, and its mass is 18. With the band's anisotropy, the coupling is taken to add to the polaron's mass as α = 6.15 would in a round band. By direction and band, the masses run from about 1.5 to 6.7 or more, so one mass stands for them only roughly. The polaron's mass is unsure, since at so strong a coupling it rises steeply with any error in α, and the carrier may trap itself. None of these numbers for the electrons counts as a value, since the crystal would distort.", "Holes, at a point near k = (0.08, 0.47, 0): the conductivity mass is 2.2, and α uses ⟨√m⟩² = 3.4. Summed over the polar modes, α is 6.03, and with a mean phonon of 45 meV the length √(ħ/2mω) is 5.0 Å. The polaron is bound by 305 meV, and its mass is 160. With the band's anisotropy, the coupling is taken to add to the polaron's mass as α = 9.22 would in a round band. By direction and band, the masses run from about 0.90 to 15 or more, so one mass stands for them only roughly. The polaron's binding and mass are unsure, since so strongly coupled a carrier may well trap itself and hop, which a large polaron's model doesn't describe. None of these numbers for the holes counts as a value, since the crystal would distort.", "The remaining notes are on the crystal's structure and ground state.", "The crystal lies 22 meV per atom above another structure of this formula, a measured one (COD 2108252) in space group Pca2_1.", "Without spin–orbit coupling, a wide gap in r²SCAN of an oxide of Bi is typically within about 10% of the measured edge of absorption."]}, "run_times": {"this_property": ["r²SCAN DFPT Γ-point phonons, permittivity and Born charges with their ground state (18 atoms, 80 k-points, 320-point k-mesh for the field's response in a reduced basis): 24 min on 16 vCPUs (Intel Xeon).", "r²SCAN single point with band energies, 2 runs (18 atoms, 36 k-points): 12 s (bands at 105 k-points) and 17 s (bands at 393 k-points) on 16 vCPUs.", "r²SCAN single point with band energies (18 atoms, 36 k-points, bands at 1 k-point): 8 s on 4 vCPUs (AMD EPYC).", "Together these used 6.7 vCPU-hours."]}}